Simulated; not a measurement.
{"formula": "GdScS2I2", "space_group": "Pmm2", "property": "magnetic ground state among collinear orders", "method": {"name": "r²SCAN+rVV10", "program": "dft", "known_error": "On compounds whose moments are Gd's in our tests, it told rightly whether a magnet has a net moment or is an antiferromagnet in 74 of 88, and gave a net moment to 14 of the 68 antiferromagnets. Its competing phases and elements may have used any of our builds. Put on one zero, their energies agreed within 0.13 meV per atom in nine of ten, but about one magnetic run in fifty ended in another state."}, "notes": ["The moments are spins alone, and a site's is that within a sphere whose radius is about 0.4 of its atom's shortest bond.", "The values with spin–orbit coupling rest on a further run, with no atom moved and the spins started along c. All the others leave it out.", "The gap in r²SCAN+rVV10 is typically 20 to 30% too narrow, by our tests.", "With spin–orbit coupling a gap in r²SCAN+rVV10 is usually too narrow, so it needn't be nearer the real one than the gap without."], "caution": "Some of these results are doubtful; see the notes after them.", "structure": {"cell": {"a": 4.057, "b": 5.223, "c": 9.136}, "sites": [["Gd", "1a", 0, 0, 0], ["Sc", "1d", 0.5, 0.5, 0.2399], ["S", "1b", 0, 0.5, 0.0628], ["S", "1c", 0.5, 0, 0.2033], ["I", "1b", 0, 0.5, 0.4666], ["I", "1c", 0.5, 0, 0.7514]], "relaxed_in": "r²SCAN+rVV10", "starting_structure": "a calculated one from the Open Quantum Materials Database"}, "values": {"magnetic_order": "antiferromagnetic", "kind_of_order_is_decided_in_this_method": true, "net_moment_μB_per_formula_unit": 0.0, "site_moments_μB": {"Gd": [6.95, -6.95]}, "with_spin_orbit": {"sizes_of_spin_moments_μB": {"Gd": 6.93}}, "without_it_on_the_same_k_points": {"sizes_of_spin_moments_μB": {"Gd": 6.95}}, "list_of_orders": [{"order": "the ground state's order (spins opposed in all of the Gd–Gd pairs at 4.06 Å, all at 5.22 Å and all at 9.14 Å)", "energy_meV_per_magnetic_atom": -1.6}, {"order": "spins opposed in all of the Gd–Gd pairs at 4.06 Å, all at 5.22 Å and none at 9.14 Å", "energy_meV_per_magnetic_atom": -1.6}, {"order": "spins opposed in none of the Gd–Gd pairs at 4.06 Å, all at 5.22 Å and none at 9.14 Å", "energy_meV_per_magnetic_atom": -1.4}, {"order": "spins opposed in none of the Gd–Gd pairs at 4.06 Å, all at 5.22 Å and all at 9.14 Å", "energy_meV_per_magnetic_atom": -1.4}, {"order": "parallel spins", "energy_meV_per_magnetic_atom": 0}]}, "ground_state": {"method": "r²SCAN+rVV10", "program": "dft", "energy_above_hull_meV_per_atom": 36}, "notes_on_the_results": {"notes": ["By their coarse meshes of k-points, the list's energies can be several meV off.", "Spins are opposed in all of the Gd–Gd pairs at 4.06 Å and in all at 5.22 Å. The spins form alternating (111) layers, 3.0 Å apart. The pairs that S bridges at over 140° are Gd–S–Gd at 5.22 Å (155°), all opposed.", "This is the lowest state found from eight collinear starts. The list's distances and energies, per Gd, are from rougher runs with fewer k-points, on the structure relaxed from parallel spins. With the full k-points, and relaxed only where that promised a gain, this state lies 1.6 meV per Gd below parallel spins. Relaxing this order promised next to no gain, so its structure is the one to which the parallel start relaxed. The list leaves out further states, from −0.4 up."]}}